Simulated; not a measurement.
{"formula": "CuFe(PO4)2", "space_group": "R3", "property": "effective masses", "method": {"name": "r²SCAN+U without spin–orbit coupling or phonons, as the bare bands' conductivity masses, averaged over each edge's carriers at 300 K", "program": "The DFT code and BoltzTraP2 26.3.1"}, "notes": ["A carrier's mass is the harmonic mean over directions.", "The distance to the next band is the least at one k-point, among the states within 0.1 eV of the edge.", "A density-of-states mass is that of one band with both spins which would hold as many carriers.", "The moments are held in their order, which a real crystal may have lost at 300 K. Another order, even of nearly the same energy, can halve or double a heavy mass.", "These masses can depend strongly on the U, and with the same U two codes differed by a quarter in one of our tests. Real carriers in such a crystal may hop as small polarons, which are left out.", "Coordinates of k are in the reciprocal axes of the conventional cell.", "The remaining notes are on the crystal's structure and ground state.", "r²SCAN binds monovalent Cu in oxides too weakly against divalent Cu and the metal, by about 0.1 eV for each Cu atom in our test against measurement. So it makes Cu₂O unstable against CuO and Cu, though the real one is stable.", "r²SCAN+U can choose the wrong magnetic order, or give one to a crystal that really has none."], "caution": "Some of these results are doubtful; see the notes after them.", "structure": {"cell": {"a": 8.511, "c": 20.218}, "sites": [["Cu", "3a", 0, 0, 0], ["Cu", "3a", 0, 0, 0.1423], ["Cu", "3a", 0, 0, 0.5002], ["Fe", "3a", 0, 0, 0.3551], ["Fe", "3a", 0, 0, 0.6451], ["Fe", "3a", 0, 0, 0.8556], ["P", "9b", 0.0011, 0.2989, 0.7509], ["P", "9b", 0.0013, 0.7058, 0.2486], ["O", "9b", 0.0093, 0.204, 0.8127], ["O", "9b", -0.0026, 0.7981, 0.1853], ["O", "9b", 0.0165, 0.812, 0.3104], ["O", "9b", 0.0209, 0.8384, 0.9263], ["O", "9b", 0.1387, 0.4632, 0.3555], ["O", "9b", 0.1576, 0.4988, 0.0934], ["O", "9b", 0.1656, 0.6738, 0.24], ["O", "9b", 0.1732, 0.4888, 0.7402]], "relaxed_in": "r²SCAN+U (U = 2.5 eV on Fe)", "starting_structure": "a calculated one from the Alexandria database"}, "values": {"electron_mass_mₑ": 5.2, "electron_masses_by_direction_mₑ": {"in the ab plane": 7.1, "along c": 3.4}, "electron_density_of_states_mass_mₑ": 7.5, "effective_density_of_conduction_states_at_300_K_per_cm3": 5.1e+20, "conduction_bottom_at": "zone-boundary point k = (0, 0.5, 1)", "distance_to_the_next_conduction_band_of_its_spin_eV": 0.0, "distance_to_the_conduction_bottom_of_the_other_spin_eV": 0.08, "hole_mass_mₑ": 3.3, "hole_masses_by_direction_mₑ": {"in the ab plane": 2.4, "along c": 12}, "hole_density_of_states_mass_mₑ": 5.6, "effective_density_of_valence_states_at_300_K_per_cm3": 3.3e+20, "valence_top_at": "near k = (0, 0, 0.88)", "distance_to_the_next_valence_band_of_its_spin_eV": 0.01, "distance_to_the_valence_top_of_the_other_spin_eV": 0.01}, "ground_state": {"method": "r²SCAN+U", "program": "dft", "energy_above_hull_meV_per_atom": 89, "magnetic_order": "ferrimagnetic"}, "notes_on_the_results": {"notes": ["HSE06 puts the valence top at zone-boundary point k = (0.5, 0, 0.5), so the holes' masses may differ from these.", "The gap of these bands, 0.33 eV, is well under HSE06's, 0.98, but HSE06 can overstate the gaps of such compounds, so either may be the nearer.", "The real crystal may be a metal, without these band edges.", "The remaining notes are on the crystal's structure and ground state.", "Another structure of this formula, one from Alexandria in space group P2_1/m, lies 34 meV per atom below the crystal.", "The crystal has moments on Cu, which has no U, and in our tests on such compounds the gap in r²SCAN+U was typically a third of HSE06's."], "on_the_method": {"known_error": "We have no test on magnets or on bands as narrow as its electrons' and holes', whose masses depend strongly on the functional and the U, and whose real carriers often hop as small polarons."}}, "run_times": {"this_property": ["r²SCAN+U single point with band energies, 6 runs (36 atoms, 128 k-points, spin-polarised): from 33 s (bands at 1 k-point) to 5.1 min (bands at 320 k-points) on 16 vCPUs (AMD EPYC), summing to 17 min.", "BoltzTraP2, band interpolation and Boltzmann transport (36 atoms, 21 bands, 444 irreducible k-points): 5 s on 4 vCPUs (AMD EPYC).", "Together these used 4.5 vCPU-hours."]}}